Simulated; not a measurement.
{"formula": "SrTi2F10", "space_group": "C2/c", "property": "spin–orbit splittings at the band edges", "method": {"name": "r²SCAN with spin–orbit coupling", "program": "dft", "known_error": "In our tests on 11 semiconductors with no atom heavier than tellurium, r²SCAN's split-off energies were typically 5% under the measured ones (in Carrier and Wei, arXiv:cond-mat/0403409), while its gaps are usually too narrow, and its spin splittings have had only one test against measurement (Sakano et al., arXiv:1205.3005)."}, "notes": ["The bands, and so the gap, were made self-consistent with spin–orbit coupling, with no atom moved.", "The crystal has an inversion, which with time reversal keeps every level twofold, so no band's spins are split.", "Coordinates of k are in the reciprocal axes of the conventional cell.", "The remaining notes are on the crystal's structure and ground state.", "The gap of a halide in r²SCAN is typically 25 to 35% too narrow, by our tests."], "values": {"r²SCAN_gap_without_the_coupling_eV": 4.46, "r²SCAN_gap_with_the_coupling_eV": 4.46, "valence_top_at": "near k = (0.5, 0, −0.33)", "conduction_bottom_at": "Γ", "valence_spin_splitting_meV": 0, "valence_spin_splitting_coefficient_α_eV_Å": 0, "conduction_spin_splitting_meV": 0, "conduction_spin_splitting_coefficient_α_eV_Å": 0}, "structure": {"cell": {"a": 5.72, "b": 14.592, "c": 8.345, "beta": 106.57}, "sites": [["Sr", "4e", 0, 0.0758, 0.25], ["Ti", "8f", 0.1912, 0.3472, 0.0965], ["F", "4e", 0, 0.3029, 0.25], ["F", "4e", 0, 0.8039, 0.25], ["F", "8f", 0.1021, 0.3632, 0.5592], ["F", "8f", 0.1487, 0.2088, 0.0736], ["F", "8f", 0.1808, 0.057, 1.0025], ["F", "8f", 0.2281, 0.44, 0.2503]], "relaxed_in": "r²SCAN", "starting_structure": "a guess, made by putting other elements into a known structure and scaling its cell"}, "ground_state": {"method": "r²SCAN", "program": "dft", "energy_above_hull_meV_per_atom": 20, "magnetic_order": "none"}, "notes_on_the_results": {"notes": ["Without the coupling, neither edge is a threefold level that lies clear of the other bands, so no split-off energy is given."]}, "run_times": {"this_property": ["r²SCAN+SOC single point with band energies (26 atoms, 40 k-points, with a search for the band edges over many further k-points): 25 s on 16 vCPUs (AMD EPYC)."]}}